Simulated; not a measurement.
{"series": "Zn on B's site in cubic BN, at each charge, as a scatterer of heat", "what_changes": "the charge", "about": "These values are gathered from the members' own records, and the series may have further members that aren't given here. A pair of members is compared in the methods that have both. The methods disagree on it if two put it in opposite orders, each by more than any stated margin, and it's otherwise too close to tell if one is within that margin. Signs are counted likewise. A percentage is null where the mean size is within the margin. Agreement between methods doesn't show that they're right.", "quantities": [{"quantity": "the thermal resistivity that 1e20 defects per cm³ add at 300 K, in m K/kW", "methods_and_checks": ["Each value is from VASP's force constants in that method, our T-matrix for one defect, and phono3py's Boltzmann equation, with our own sum over the three lowest branches. HSE06 and PBEsol take part of their force constants from r²SCAN, so the three aren't independent. Scattering by free carriers is left out, and for dopants that give them the measured added resistivity is typically four times r²SCAN's. For other impurities r²SCAN's is typically off by a factor of 1.6, either way. Both missed our pass mark of 1.5. Defects nearly always lower the conductivity, so the tally of signs says little here."], "members": [{"member": "a charge of +1", "note": "It's rough in every method, for a reason that its own record gives.", "r²SCAN": 2.17, "HSE06": 2.03, "PBEsol": 2.12}, {"member": "a charge of −1", "r²SCAN": 1.77, "HSE06": 1.67, "PBEsol": 1.72}], "agreement": {"all methods": {"on_each_member's_sign": {"agree": 2, "disagree": 0}, "on_each_pair's_order": {"agree": 1, "disagree": 0}}, "HSE06 against r²SCAN": {"on_each_member's_sign": {"agree": 2, "disagree": 0}, "on_each_pair's_order": {"agree": 1, "disagree": 0}, "mean_difference": -0.12, "mean_absolute_difference_as_percent_of_the_mean_size": 6.1, "mean_absolute_difference_in_changes_between_members_as_percent_of_their_mean_size": 10.0}, "PBEsol against r²SCAN": {"on_each_member's_sign": {"agree": 2, "disagree": 0}, "on_each_pair's_order": {"agree": 1, "disagree": 0}, "mean_difference": -0.05, "mean_absolute_difference_as_percent_of_the_mean_size": 2.5, "mean_absolute_difference_in_changes_between_members_as_percent_of_their_mean_size": 0.0}}}, {"quantity": "the fall in the conductivity, as a mean over directions, at 300 K with 1e20 defects per cm³, in per cent", "methods_and_checks": ["Each value is from VASP's force constants in that method, our T-matrix for one defect, and phono3py's Boltzmann equation, with our own sum over the three lowest branches. HSE06 and PBEsol take part of their force constants from r²SCAN, so the three aren't independent. Scattering by free carriers is left out, and for dopants that give them the measured added resistivity is typically four times r²SCAN's. For other impurities r²SCAN's is typically off by a factor of 1.6, either way. Both missed our pass mark of 1.5. Defects nearly always lower the conductivity, so the tally of signs says little here."], "members": [{"member": "a charge of +1", "note": "It's rough in every method, for a reason that its own record gives.", "r²SCAN": 63.1, "HSE06": 64.0, "PBEsol": 64.1}, {"member": "a charge of −1", "r²SCAN": 58.3, "HSE06": 59.5, "PBEsol": 59.2}], "agreement": {"margin": 1.0, "all methods": {"on_each_member's_sign": {"agree": 2, "disagree": 0}, "on_each_pair's_order": {"agree": 1, "disagree": 0}}, "HSE06 against r²SCAN": {"on_each_member's_sign": {"agree": 2, "disagree": 0}, "on_each_pair's_order": {"agree": 1, "disagree": 0}, "mean_difference": 1.05, "mean_absolute_difference_as_percent_of_the_mean_size": 1.7, "mean_absolute_difference_in_changes_between_members_as_percent_of_their_mean_size": 6.3}, "PBEsol against r²SCAN": {"on_each_member's_sign": {"agree": 2, "disagree": 0}, "on_each_pair's_order": {"agree": 1, "disagree": 0}, "mean_difference": 0.95, "mean_absolute_difference_as_percent_of_the_mean_size": 1.6, "mean_absolute_difference_in_changes_between_members_as_percent_of_their_mean_size": 2.1}}}, {"quantity": "the guest's mean stiffness against being moved alone, as a change in per cent from that of the atom that it replaces", "methods_and_checks": ["Each value is from VASP's force constants in that method, our T-matrix for one defect, and phono3py's Boltzmann equation, with our own sum over the three lowest branches. HSE06 and PBEsol take part of their force constants from r²SCAN, so the three aren't independent. Scattering by free carriers is left out, and for dopants that give them the measured added resistivity is typically four times r²SCAN's. For other impurities r²SCAN's is typically off by a factor of 1.6, either way. Both missed our pass mark of 1.5."], "members": [{"member": "a charge of +1", "note": "It's rough in every method, for a reason that its own record gives.", "r²SCAN": -18.0, "HSE06": -25.0, "PBEsol": -20.0}, {"member": "a charge of −1", "r²SCAN": -9.0, "HSE06": -12.0, "PBEsol": -12.0}], "agreement": {"margin": 2.0, "all methods": {"on_each_member's_sign": {"agree": 2, "disagree": 0}, "on_each_pair's_order": {"agree": 1, "disagree": 0}}, "HSE06 against r²SCAN": {"on_each_member's_sign": {"agree": 2, "disagree": 0}, "on_each_pair's_order": {"agree": 1, "disagree": 0}, "mean_difference": -5.0, "mean_absolute_difference_as_percent_of_the_mean_size": 37.0, "mean_absolute_difference_in_changes_between_members_as_percent_of_their_mean_size": 44.4}, "PBEsol against r²SCAN": {"on_each_member's_sign": {"agree": 2, "disagree": 0}, "on_each_pair's_order": {"agree": 1, "disagree": 0}, "mean_difference": -2.5, "mean_absolute_difference_as_percent_of_the_mean_size": 18.5, "mean_absolute_difference_in_changes_between_members_as_percent_of_their_mean_size": 11.1}}}]}